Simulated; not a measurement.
{"material": "amorphous SiO₂/largely crystalline HfO₂ with an oxide layer of 75% P and 25% Po", "family": "dipole layers between amorphous silica and largely crystalline hafnia", "design": {"dopant": "P", "codopant": "Po", "share": 25}, "added_cations_1e14_per_cm2": {"P": 5.44, "Po": 1.81}, "method": "Learned potentials made this structure. NEP89 quenched the two films, and PET-MAD relaxed them, and then, with every mass set to 25 u, melted the middle of the stack at 5000 K, held it at 3200 K for 4.5 ps, cooled it to 1400 K in 9 ps and then to 100 K, and relaxed it. r²SCAN at 500 eV (PAW, Γ point, dipole correction) then relaxed it for up to 12 steps, towards 0.12 eV/Å. Atoms tagged 0 stayed where the potentials put them, and those tagged 2 moved as one body. The undoped stacks' and crystalline oxides' values were calculated beforehand in the DFT code, with the same PAW files. A threshold shift is the vacuum step of a blank, which is the same stack with a layer of HfO₂, less this stack's. In trials with P alone, no chain of bonds joined the silica to the hafnia in 3 of 16 cells. The shift of such a cell is that of two separate faces with the oxide between them, and not of a bonded gate stack.", "check_against_measurements": "This method missed its check: for six elements, differences between mean shifts were 0.32 V off, where 0.25 was allowed and predicting no change gives 0.44. That supports a large change's direction, and not its size. The other quantities are unchecked. No measured shift was compared for P. No measured shift was compared for Po.", "limits": "There is no silicon channel, gate metal or fixed charge, and the layer was put at the interface by hand. The potentials have no explicit long-range electrostatics. PET-MAD's energies favour large dipoles more than r²SCAN's do, so it probably exaggerates differences between layers. The slab's free faces can set its gap. The melt's height is fixed by an assumed volume for each oxide, which the added thickness mostly repeats.", "note": "This is one small glass. Its step scatters from glass to glass by 0.6 to 1.2 V, depending on the layer, so only the mean of many is a prediction. A state's shares are as the DFT code divides it among the atoms, and another division would give other shares.", "zero_of_the_shifts": "The blank only adds HfO₂ to HfO₂, which should shift nothing, yet its vacuum step lies 0.26 ± 0.05 V from that of the stack with no layer, for an unknown cause. So the zero of these shifts is unsure by about that much, and those from the blank were mostly more negative than the measured ones.", "threshold_shift_of_all_cells_V": {"mean": -1.216, "standard_error": 0.086, "cells": 121, "mean_from_the_stack_with_no_layer": -0.967}, "r2SCAN": {"vacuum_step_hafnia_less_silica_eV": -1.168, "slab_gap_eV": 3.639, "highest_filled_state_shares": {"Si": 0.0, "O": 0.96, "Hf": 0.04, "P": 0.0, "Po": 0.0}, "lowest_empty_state_shares": {"Si": 0.0, "O": 0.46, "Hf": 0.01, "P": 0.04, "Po": 0.49}, "threshold_shift_V": -1.234, "largest_force_left_eV_per_angstrom": 0.082, "dopants": {"P": {"effective_coordination_number": 3.94, "oxygen_bond_angstrom": 1.535, "share_of_its_oxygens_on_Si": 0.25, "share_of_its_oxygens_on_Hf": 0.5}, "Po": {"effective_coordination_number": 4.12, "oxygen_bond_angstrom": 2.109, "share_of_its_oxygens_on_Si": 0.12, "share_of_its_oxygens_on_Hf": 0.12}}, "Si_O_Si_bridges": 41, "oxygens_on_one_Si": 14, "O_O_bonds": 0}, "structure_from_the_learned_potentials": {"cell_angstrom": [10.5, 10.5, 30.0], "elements": "Si O O O O O Si Si Si O O Si O O O O Si O Si O O Si Si O O O Si O O Si O O Si Si O Si O Si O O Si Si Si O O O O O Si O O O O O O O O O Si O O O Si O Si O Si O O O Si O Hf Hf Hf O O O O O O O O O O O O Hf Hf Hf O O Hf Hf Hf O Hf Hf O Hf Hf O O O O O Hf O O O Hf Hf O Hf O O O Hf O Hf O O O O O O O O Hf O O O O O O Hf Hf Hf O Hf O O O O O P O Po O O P O P O O O O P O O O O P O O O P Po O O O", "tags": "111000101110100101011000000101000111100011001001010100101011011010010101222211222112211111121122212121211122111121112212211112222212212122211122111111111111111111111111111", "positions_angstrom": [[0.132, 2.828, 12.394], [8.901, 5.397, 9.862], [4.379, 10.317, 9.759], [1.648, 9.165, 5.558], [3.771, 7.743, 5.18], [7.476, 1.032, 5.82], [9.584, 6.378, 11.01], [8.667, 5.42, 8.234], [6.362, 5.185, 11.628], [0.424, 4.537, 18.296], [3.26, 3.29, 13.439], [5.131, 8.196, 5.967], [4.149, 9.215, 18.163], [7.151, 5.95, 8.114], [3.136, 3.356, 7.123], [7.381, 5.121, 12.838], [9.757, 3.975, 6.211], [9.194, 2.953, 13.026], [4.71, 3.02, 7.095], [0.048, 9.416, 12.582], [2.02, 4.419, 9.216], [0.182, 9.459, 6.174], [2.316, 7.725, 5.876], [6.136, 0.165, 7.843], [9.752, 8.157, 5.836], [8.655, 4.036, 7.4], [6.038, 0.501, 6.283], [2.142, 9.824, 11.057], [9.465, 2.635, 5.406], [1.31, 4.865, 10.581], [4.958, 1.707, 6.157], [1.26, 6.576, 5.457], [10.224, 6.617, 6.021], [3.574, 9.242, 10.647], [4.487, 2.532, 11.2], [5.707, 2.661, 10.121], [7.088, 8.648, 16.322], [5.891, 5.716, 7.125], [1.317, 1.88, 8.424], [0.708, 3.971, 6.928], [5.964, 10.45, 9.41], [4.68, 3.295, 12.616], [0.189, 0.71, 8.583], [9.818, 6.382, 7.593], [8.739, 7.78, 10.923], [0.458, 9.828, 7.749], [9.933, 0.17, 5.458], [6.547, 1.269, 10.165], [9.016, 1.282, 6.174], [0.323, 3.642, 10.99], [6.062, 6.858, 5.951], [10.432, 0.304, 10.128], [9.345, 1.273, 7.795], [4.539, 5.926, 8.016], [3.548, 7.817, 9.83], [2.402, 7.455, 7.486], [6.34, 6.657, 10.929], [9.585, 5.311, 5.283], [0.702, 10.434, 11.542], [0.634, 6.329, 10.466], [4.741, 8.423, 7.537], [0.674, 7.421, 14.763], [7.887, 3.336, 16.947], [5.104, 2.772, 8.639], [7.146, 8.052, 11.046], [5.697, 9.625, 5.46], [1.774, 3.389, 7.994], [4.913, 4.868, 12.283], [5.662, 4.224, 6.525], [2.295, 9.226, 16.37], [3.788, 7.325, 8.293], [6.714, 9.114, 9.927], [4.409, 4.525, 24.38], [7.909, 9.777, 24.399], [6.158, 1.86, 23.284], [7.909, 0.745, 23.006], [2.362, 2.913, 19.208], [7.985, 2.536, 19.465], [6.16, 8.483, 24.768], [4.41, 3.272, 22.796], [7.912, 8.527, 22.813], [0.934, 3.834, 13.499], [8.023, 10.449, 17.817], [6.156, 5.672, 24.813], [6.155, 0.426, 24.82], [9.409, 4.712, 20.757], [7.771, 7.399, 18.731], [7.687, 8.224, 20.502], [3.289, 2.369, 17.386], [0.769, 4.132, 20.289], [2.931, 4.67, 20.853], [4.409, 0.744, 22.998], [8.823, 4.67, 14.09], [7.597, 3.867, 20.77], [4.408, 9.779, 24.396], [0.908, 0.746, 22.999], [0.908, 4.526, 24.386], [0.922, 8.285, 20.641], [4.411, 8.524, 22.812], [7.363, 6.679, 16.953], [7.907, 4.524, 24.384], [6.092, 7.176, 21.159], [2.659, 0.429, 24.816], [5.66, 4.599, 20.494], [2.884, 1.555, 21.248], [0.069, 2.338, 20.476], [2.66, 7.115, 23.293], [9.655, 3.233, 24.759], [9.632, 7.54, 21.048], [8.47, 6.503, 15.219], [4.221, 2.998, 20.573], [1.493, 1.13, 19.942], [9.662, 8.485, 24.769], [4.309, 6.195, 20.658], [4.182, 6.274, 18.702], [6.768, 2.174, 17.169], [7.909, 6.0, 23.0], [9.658, 1.863, 23.288], [7.666, 4.771, 17.64], [9.66, 7.116, 23.294], [2.66, 5.673, 24.814], [0.433, 10.108, 20.54], [6.103, 2.12, 21.136], [7.034, 10.009, 20.223], [2.644, 7.296, 21.164], [2.66, 3.233, 24.751], [0.904, 3.273, 22.802], [9.66, 0.428, 24.82], [2.659, 1.862, 23.282], [7.908, 3.273, 22.799], [2.642, 5.572, 14.265], [9.658, 5.673, 24.814], [0.91, 5.998, 23.0], [5.428, 6.249, 16.549], [0.909, 8.523, 22.812], [6.69, 1.12, 19.108], [0.909, 9.78, 24.395], [6.159, 7.115, 23.292], [6.158, 3.231, 24.753], [6.139, 1.632, 15.129], [6.563, 3.983, 10.514], [4.753, 1.94, 18.889], [4.41, 5.998, 22.995], [2.659, 8.485, 24.766], [7.652, 3.487, 15.318], [2.306, 4.499, 13.3], [2.289, 0.446, 18.118], [2.701, 7.728, 14.946], [4.393, 9.026, 12.049], [7.702, 0.363, 15.335], [8.049, 9.838, 16.432], [5.815, 2.662, 13.503], [0.181, 3.755, 16.968], [2.369, 5.01, 11.829], [1.412, 2.886, 16.656], [5.5, 10.454, 13.839], [9.45, 2.795, 17.218], [2.714, 9.402, 17.877], [6.814, 8.716, 12.542], [9.47, 9.28, 16.014], [4.374, 1.59, 15.967], [1.749, 8.557, 18.753], [4.152, 5.812, 17.247], [10.266, 4.619, 15.796], [2.928, 6.567, 16.641], [5.023, 7.975, 14.189], [5.425, 9.081, 13.246], [9.46, 8.19, 14.115], [0.86, 1.4, 12.274], [9.726, 6.065, 12.613], [3.95, 4.31, 17.152]]}, "structure_after_r2SCAN": {"cell_angstrom": [10.5, 10.5, 30.0], "elements": "Si O O O O O Si Si Si O O Si O O O O Si O Si O O Si Si O O O Si O O Si O O Si Si O Si O Si O O Si Si Si O O O O O Si O O O O O O O O O Si O O O Si O Si O Si O O O Si O Hf Hf Hf O O O O O O O O O O O O Hf Hf Hf O O Hf Hf Hf O Hf Hf O Hf Hf O O O O O Hf O O O Hf Hf O Hf O O O Hf O Hf O O O O O O O O Hf O O O O O O Hf Hf Hf O Hf O O O O O P O Po O O P O P O O O O P O O O O P O O O P Po O O O", "tags": "111000101110100101011000000101000111100011001001010100101011011010010101222211222112211111121122212121211122111121112212211112222212212122211122111111111111111111111111111", "positions_angstrom": [[0.134, 2.741, 12.285], [8.919, 5.348, 9.848], [4.451, 10.259, 9.817], [1.648, 9.165, 5.558], [3.771, 7.743, 5.18], [7.476, 1.032, 5.82], [9.622, 6.313, 10.982], [8.667, 5.42, 8.234], [6.375, 5.158, 11.565], [0.479, 4.403, 18.1], [3.29, 3.168, 13.335], [5.131, 8.196, 5.967], [4.288, 9.2, 17.98], [7.151, 5.95, 8.114], [3.136, 3.356, 7.123], [7.407, 5.168, 12.762], [9.757, 3.975, 6.211], [9.173, 2.893, 12.848], [4.71, 3.02, 7.095], [0.038, 9.345, 12.515], [2.074, 4.423, 9.192], [0.182, 9.459, 6.174], [2.316, 7.725, 5.876], [6.136, 0.165, 7.843], [9.752, 8.157, 5.836], [8.655, 4.036, 7.4], [6.038, 0.501, 6.283], [2.148, 9.786, 11.002], [9.465, 2.635, 5.406], [1.339, 4.831, 10.548], [4.958, 1.707, 6.157], [1.26, 6.576, 5.457], [10.224, 6.617, 6.021], [3.583, 9.191, 10.647], [4.52, 2.479, 11.138], [5.756, 2.623, 10.088], [7.194, 8.498, 16.105], [5.891, 5.716, 7.125], [1.317, 1.88, 8.424], [0.708, 3.971, 6.928], [6.016, 10.416, 9.406], [4.72, 3.25, 12.542], [0.189, 0.71, 8.583], [9.818, 6.382, 7.593], [8.755, 7.7, 10.944], [0.458, 9.828, 7.749], [9.933, 0.17, 5.458], [6.608, 1.24, 10.139], [9.016, 1.282, 6.174], [0.37, 3.579, 10.903], [6.062, 6.858, 5.951], [10.416, 0.28, 10.11], [9.345, 1.273, 7.795], [4.539, 5.926, 8.016], [3.549, 7.779, 9.83], [2.402, 7.455, 7.486], [6.327, 6.615, 10.827], [9.585, 5.311, 5.283], [0.705, 10.372, 11.497], [0.661, 6.294, 10.418], [4.741, 8.423, 7.537], [0.754, 7.372, 14.653], [7.944, 3.195, 16.818], [5.104, 2.772, 8.639], [7.162, 7.985, 10.991], [5.697, 9.625, 5.46], [1.774, 3.389, 7.994], [4.925, 4.832, 12.219], [5.662, 4.224, 6.525], [2.516, 9.13, 16.113], [3.788, 7.325, 8.293], [6.797, 9.077, 9.875], [4.471, 4.345, 24.096], [7.971, 9.598, 24.114], [6.221, 1.681, 22.999], [7.971, 0.566, 22.722], [2.394, 2.756, 18.976], [8.044, 2.369, 19.218], [6.223, 8.303, 24.483], [4.472, 3.092, 22.511], [7.975, 8.347, 22.528], [0.947, 3.695, 13.416], [8.071, 10.314, 17.627], [6.219, 5.492, 24.528], [6.218, 0.246, 24.535], [9.47, 4.551, 20.53], [7.866, 7.275, 18.5], [7.76, 8.084, 20.279], [3.326, 2.234, 17.153], [0.827, 3.964, 20.107], [2.996, 4.516, 20.592], [4.471, 0.565, 22.714], [8.864, 4.58, 13.973], [7.655, 3.72, 20.496], [4.47, 9.599, 24.111], [0.971, 0.566, 22.714], [0.971, 4.346, 24.101], [0.989, 8.12, 20.363], [4.473, 8.344, 22.527], [7.408, 6.528, 16.777], [7.97, 4.345, 24.099], [6.18, 6.997, 20.884], [2.721, 0.249, 24.532], [5.705, 4.421, 20.252], [2.935, 1.36, 20.967], [0.114, 2.167, 20.233], [2.723, 6.935, 23.008], [9.718, 3.053, 24.474], [9.71, 7.368, 20.771], [8.554, 6.387, 15.1], [4.257, 2.839, 20.313], [1.522, 0.96, 19.677], [9.724, 8.305, 24.484], [4.387, 6.04, 20.42], [4.376, 6.158, 18.459], [6.823, 2.028, 16.983], [7.972, 5.82, 22.716], [9.72, 1.684, 23.003], [7.708, 4.624, 17.523], [9.722, 6.936, 23.009], [2.723, 5.494, 24.529], [0.469, 9.931, 20.266], [6.15, 1.937, 20.85], [7.075, 9.85, 20.015], [2.703, 7.126, 20.881], [2.722, 3.053, 24.466], [0.966, 3.093, 22.517], [9.722, 0.248, 24.536], [2.721, 1.682, 22.997], [7.97, 3.093, 22.514], [2.649, 5.392, 14.248], [9.721, 5.493, 24.529], [0.973, 5.818, 22.715], [5.504, 6.042, 16.254], [0.971, 8.344, 22.527], [6.706, 0.964, 18.919], [0.971, 9.6, 24.11], [6.222, 6.936, 23.007], [6.22, 3.051, 24.468], [6.221, 1.554, 14.966], [6.608, 3.942, 10.482], [4.786, 1.803, 18.626], [4.472, 5.818, 22.71], [2.721, 8.306, 24.481], [7.713, 3.386, 15.187], [2.317, 4.362, 13.244], [2.353, 0.338, 17.836], [2.79, 7.584, 14.771], [4.338, 8.875, 12.067], [7.75, 0.218, 15.137], [8.118, 9.714, 16.245], [5.902, 2.672, 13.392], [0.233, 3.634, 16.778], [2.379, 4.953, 11.806], [1.454, 2.776, 16.419], [5.541, 10.469, 13.621], [9.514, 2.66, 17.02], [2.855, 9.315, 17.641], [6.802, 8.618, 12.485], [9.558, 9.204, 15.852], [4.438, 1.489, 15.737], [1.883, 8.455, 18.484], [4.241, 5.676, 17.02], [10.304, 4.519, 15.626], [3.035, 6.501, 16.479], [5.067, 8.038, 14.247], [5.439, 9.041, 13.191], [9.534, 8.078, 14.032], [0.876, 1.324, 12.235], [9.815, 5.956, 12.557], [3.962, 4.191, 16.95]]}, "run_times": ["melt and quench of 2 cells with the learned potential PET-MAD, 64 runs (171 atoms): 2,550 to 6,141 s each on 4 vCPUs (AMD EPYC, Intel Xeon).", "r²SCAN relaxation, 126 runs (171 atoms): 370 to 3,231 s each on 16 vCPUs (AMD EPYC, Intel Xeon).", "HSE06 single point, 4 runs (171 atoms): 713 to 1,000 s each on 16 vCPUs (AMD EPYC)."]}